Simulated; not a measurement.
{"formula": "Ti2Ag", "space_group": "I4/mmm", "property": "relaxed structure and ground state", "method": {"name": "PBEsol", "program": "VASP 6.6.1", "in_general": "The crystal is relaxed with density functional theory in VASP, a plane-wave PAW code, using PBEsol, a GGA functional, with spin. DFT starts from a learned potential's guess (PET-MAD or PET-OMat) where that lies near the starting structure, and from the starting structure too where the guess goes far. A few collinear magnetic orders are tried wherever a moment survives, and the relaxation keeps the starting symmetry unless such an order lowers it. All this is at 0 K, for perfectly ordered crystals, without zero-point energy, spin–orbit coupling, a Hubbard U or long-range dispersion forces. VASP gives the energies, forces and stresses, and our own optimiser moves the atoms and the cell, with the stress corrected for the finite cutoff."}, "values": {"volume_Å3_per_atom": 16.59, "density_g_per_cm3": 6.79, "formation_energy_eV_per_atom": -0.076, "band_gap_eV": 0.0, "magnetic_order": "none"}, "structure": {"cell": {"a": 2.896, "c": 11.865}, "sites": [["Ti", "4e", 0, 0, 0.3285], ["Ag", "2a", 0, 0, 0]], "relaxed_in": "PBEsol", "starting_structure": "a calculated one from the Materials Project", "before_relaxation": {"space_group": "I4/mmm", "cell": {"a": 2.945, "c": 11.824}, "sites": [["Ti", "4e", 0, 0, 0.3285], ["Ag", "2a", 0, 0, 0]]}}, "notes_on_the_results": {"notes": ["Relaxed Ti₂Ag: space group I4/mmm, 3 atoms in the primitive cell, 16.59 Å³ per atom, 6.79 g/cm³", "Neighbours: Ti has 8 Ti (4 at 2.77 and 4 at 2.90 Å) and 4 Ag at 2.89 Å [cuboctahedron]. Ag has 8 Ti at 2.89 Å and 4 Ag at 2.90 Å [cuboctahedron].", "Formation energy: −0.076 eV per atom, from ω-Ti (space group P6/mmm; PBEsol puts this form 14 meV per atom lower than hcp Ti) and fcc Ag (space group Fm-3m).", "Magnetism: no moments. No lower state came from starting with parallel spins.", "Band gap (PBEsol): none, so it is a metal. The density of states at the Fermi level, averaged over about 0.1 eV, is 0.69 per eV per atom."]}, "run_times": {"this_calculation": ["VASP, PBEsol single point, 3 runs (3 atoms, light settings): from 15 s (512 k-points) to 19 s (100 k-points, spin-polarised) on 16 vCPUs, summing to 50 s.", "The learned potential PET-OMat, finite-difference Hessian to precondition DFT's relaxation, 2 runs (3 atoms): 10 to 13 s each on 4 vCPUs (Intel Xeon).", "VASP, PBEsol relaxation, 2 runs (3 atoms): 37 s (400 k-points, 3 steps) and 1.9 min (2,352 k-points, 4 steps) on 16 vCPUs (AMD EPYC).", "VASP, PBEsol single point with band energies (3 atoms, 1,125 k-points, bands at 184 k-points): 25 s on 16 vCPUs (Intel Xeon).", "Together these used 62 vCPU-minutes."]}}